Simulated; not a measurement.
{"formula": "CuZrNS", "space_group": "R-3m", "property": "lattice thermal conductivity", "of": {"temperature_K": 300}, "method": {"name": "the phonons' Boltzmann equation with three-phonon, four-phonon and isotope scattering, and wave-like tunnelling between branches, on forces from r²SCAN", "program": "The DFT code, phono3py 4.13 and FourPhonon 1.3, with our own scripts for the force constants", "known_error": "In our test of r²SCAN near 300 K on 7 crystals with such strongly damped phonons, it was typically a factor of 1.4 from the measured value, and mostly too low."}, "notes": ["The crystal is taken as perfectly ordered, and any mixing of its elements on one kind of site, as in a solid solution, would usually lower the conductivity, and greatly if their masses differ widely.", "The conductivity is a mean over directions, for the perfect lattice as it is at 0 K, whether or not that survives to this temperature.", "The force constants were fitted to the forces in 108 randomly displaced supercells, with Born charges found by perturbation theory with r²SCAN.", "The strongest bonds set the cubic forces' share, which says little of a loosely held atom.", "The carriers' medians are weighted by the heat that each mode carries, and that of the free path needn't be the product of the other two. These medians follow whichever modes still carry the heat, so more scattering can raise them.", "Branches are counted from the lowest at each wavevector.", "The phonons' mesh has 1,521 wavevectors, and a listed mode's share of the heat is that of all its equivalent wavevectors together. The modes nearest Γ also stand for the longer waves that the mesh misses, so their shares, and those of the lowest frequencies, depend on the mesh. The four-phonon rates are sampled at random, so the lifetime and share of a mode that is scattered mostly that way can be far off.", "Tunnelling between branches is in the conductivity, and is left out of the shares of the heat and of the medians.", "Wavevectors q are in the reciprocal axes of the conventional cell.", "The remaining notes are on the crystal's structure and ground state.", "r²SCAN puts Cu's and Ag's filled d levels too high, so such a compound's gap is typically 0.6 to 1.1 eV too narrow, and can close."], "caution": "Some of these results are doubtful; see the notes after them.", "values": {"conductivity_W_per_m_K": 3.1, "conductivity_by_axis_W_per_m_K": {"a": 3.6, "b": 3.6, "c": 2.1}, "isotopically_pure_conductivity_W_per_m_K": 3.2, "conductivity_in_100_nm_grains_W_per_m_K": 2.5, "conductivity_by_axis_within_one_100_nm_grain_W_per_m_K": {"a": 3.0, "b": 3.0, "c": 1.6}, "frequency_below_which_heat_is_carried_in_100_nm_grains_cm-1": {"50%": 103, "90%": 448}, "percent_of_heat_by_the_lowest_three_branches_in_100_nm_grains": 40, "lattice_thermal_diffusivity_mm2_per_s": 1.3, "isochoric_heat_capacity_MJ_per_m3_K": 2.46, "heat_carriers": {"median_free_path_nm": 10, "median_speed_km_per_s": 2.8, "median_lifetime_ps": 4.0, "percent_of_heat_capacity_that_carries_half_the_heat": 1.4}, "frequency_below_which_heat_is_carried_cm-1": {"50%": 81, "90%": 376}, "percent_of_heat_by_frequency_cm-1": {"0 to 50": 33, "50 to 100": 24, "100 to 150": 13, "150 to 200": 9, "200 to 250": 6, "250 to 300": 4, "300 to 350": 0, "350 to 400": 1, "400 to 450": 2, "450 to 500": 4, "over 500": 4}, "percent_of_heat_by_branch": {"1": 15, "2": 16, "3": 19, "4": 6, "5": 6, "6": 2, "7 to 24": 35}, "modes_that_carry_the_most_heat": [{"branch": 3, "at": "q = (1/13, 0, 0)", "equivalent_wavevectors": 6, "frequency_cm-1": 49, "speed_km_per_s": 5.6, "lifetime_ps": 12, "percent_of_heat": 3.9}, {"branch": 3, "at": "q = (0, 1/13, 1/3)", "equivalent_wavevectors": 6, "frequency_cm-1": 56, "speed_km_per_s": 5.7, "lifetime_ps": 12, "percent_of_heat": 3.7}, {"branch": 1, "at": "q = (1/13, 0, 0)", "equivalent_wavevectors": 6, "frequency_cm-1": 23, "speed_km_per_s": 2.8, "lifetime_ps": 44, "percent_of_heat": 3.6}, {"branch": 3, "at": "q = (0, 0, 1/3)", "equivalent_wavevectors": 2, "frequency_cm-1": 24, "speed_km_per_s": 6.2, "lifetime_ps": 52, "percent_of_heat": 2.8}, {"branch": 3, "at": "q = (1/13, 0, 1/3)", "equivalent_wavevectors": 6, "frequency_cm-1": 53, "speed_km_per_s": 5.5, "lifetime_ps": 8.6, "percent_of_heat": 2.3}, {"branch": 1, "at": "q = (1/13, 0, 1/3)", "equivalent_wavevectors": 6, "frequency_cm-1": 27, "speed_km_per_s": 3.0, "lifetime_ps": 25, "percent_of_heat": 2.0}, {"branch": 2, "at": "q = (1/13, 0, 1/3)", "equivalent_wavevectors": 6, "frequency_cm-1": 30, "speed_km_per_s": 3.2, "lifetime_ps": 21, "percent_of_heat": 2.0}, {"branch": 2, "at": "q = (1/13, 0, 0)", "equivalent_wavevectors": 6, "frequency_cm-1": 28, "speed_km_per_s": 3.5, "lifetime_ps": 14, "percent_of_heat": 1.8}], "heat_capacity_weighted_anharmonic_linewidth_percent_of_frequency": 5.7, "cubic_forces_at_classical_thermal_displacements_percent_of_harmonic": 16, "four_phonon_percent_of_heat_carrying_phonons_scattering": 18, "tunnelling_percent_of_conductivity": 7}, "structure": {"cell": {"a": 3.666, "c": 29.365}, "sites": [["Cu", "6c", 0, 0, 0.1913], ["Zr", "6c", 0, 0, 0.3773], ["N", "6c", 0, 0, 0.304], ["S", "6c", 0, 0, 0.1091]], "relaxed_in": "r²SCAN", "starting_structure": "a calculated one from the Alexandria database"}, "ground_state": {"method": "r²SCAN", "program": "dft", "energy_above_hull_meV_per_atom": 43, "magnetic_order": "none"}, "notes_on_the_results": {"notes": ["The conductivity would be 28% higher without four-phonon scattering, and 2% lower in the relaxation-time approximation.", "Our own correction for the longest sound waves, which phono3py's mesh samples poorly, gives 10% of the conductivity.", "The grains' walls are taken to scatter every phonon. The conductivity in grains includes 0.22 W/(m K) of tunnelling, which was calculated again with the walls' scattering added to the modes' widths. The values by axis within one grain include tunnelling.", "Tunnelling isn't calculated again for the mean values without four-phonon scattering and with one isotope of each element, but is held at 0.21 W/(m K).", "By the fitted force constants, the lowest optical mode at Γ is 86 cm⁻¹, moving the atoms mostly perpendicular to c, with 51% of its kinetic energy on Cu and 40% on Zr; and the lowest mode of the waves that double the cell, at q = (0, 0, 3/2), is 49 cm⁻¹, moving the atoms mostly perpendicular to c, with 77% of its kinetic energy on Zr and 10% on N. A mode can be low because its atoms are heavy, so these shares needn't show which atom is held most loosely.", "At 300 K its phonons are strongly damped. Heat then also shifts their frequencies, which is left out, and can change the value by a third or more.", "A separate calculation of its harmonic spectrum, by frozen waves, found no imaginary mode at its own wavevectors."]}, "run_times": {"this_property": ["Drawing of randomly displaced supercells: 1 s on 4 vCPUs (AMD EPYC).", "r²SCAN single point, 88 runs: from 14 s (24 atoms, 20 k-points) to 32 s (32 atoms, 18 k-points) on 4 vCPUs (AMD EPYC), summing to 35 min.", "r²SCAN single point, 24 runs: from 6 s (32 atoms, 20 k-points) to 17 s (40 atoms, 20 k-points) on 16 vCPUs (AMD EPYC), summing to 4.6 min.", "r²SCAN DFPT permittivity and Born charges with their ground state (8 atoms, 242 k-points, further k-points of its own for the field's response): 15 s on 16 vCPUs (AMD EPYC).", "phono3py and FourPhonon, phonon Boltzmann transport with three-phonon scattering and randomly sampled four-phonon processes, after a fit of force constants to given forces (8 atoms, 1,521 three-phonon q-points): 2.6 min on 16 vCPUs (Intel Xeon).", "Together these used 4.3 vCPU-hours."]}}